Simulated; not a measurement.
{"formula": "VMo5Si2", "space_group": "P-4m2", "property": "relaxed structure and formation energy", "method": {"name": "r²SCAN", "program": "dft", "known_error": "On alloys and other crystals with few anions or none in our tests, it missed measured formation enthalpies by 0.05 eV per atom and volumes by 1.5% on average. Its competing phases and elements may have used any of our builds. Put on one zero, their energies agreed within 0.13 meV per atom in nine of ten, but about one magnetic run in fifty ended in another state."}, "notes": ["A learned potential took the relaxation's first steps, and DFT finished it. No distortion of lower symmetry was looked for, except any that an order of spins or orbitals brings, so the crystal may be unstable against one.", "The hull is built from a list of measured and predicted phases of these elements, in the same method. Most of those were relaxed by a learned potential and then loosely by DFT, which in a few left the potential's cell as it was.", "In our tests the cohesive energies of 22 transition metals missed by 0.4 eV per atom on average, and a compound carries its elements' errors in proportion.", "The states at the Fermi level are averaged over about 0.1 eV.", "A label such as Mo1 counts that element's sites, in the structure's order.", "The formation energy is relative to bcc V, bcc Mo and diamond Si.", "Our list of phases has no other structure of this formula, so none was compared."], "values": {"formation_energy_eV_per_atom": -0.399, "energy_above_hull_meV_per_atom": 0, "cohesive_energy_eV_per_atom": 5.67, "band_gap_eV": 0.0, "states_at_fermi_level_per_eV_per_atom": 0.48, "unenhanced_sommerfeld_coefficient_mJ_per_K2_per_mol_of_atoms": 1.13, "density_g_per_cm3": 8.54, "volume_Å3_per_atom": 14.26, "magnetic_order": "none", "dimensions_of_bonding": 3, "is_polar": false, "nearest_neighbours_Å": {"V–Mo": 2.4, "Mo–Mo": 2.43, "Mo–Si": 2.67}, "neighbours": {"V": "10 Mo (2 at 2.40 and 8 at 2.98 Å, the nearest two 180° apart) and 4 Si at 2.71 Å", "Mo1": "2 V at 2.40 Å (180° apart), 4 Si at 2.73 Å and 8 Mo at 2.98 Å", "Mo2": "8 Mo (2 at 2.43 to 2.44 and 6 at 2.95 to 2.98 Å), 4 Si (1 at 2.67, 1 at 2.71 and 2 at 2.73 Å) and 2 V at 2.98 Å", "Si": "10 Mo (2 at 2.67, 2 at 2.71 and 6 at 2.73 Å) and 2 V at 2.71 Å [icosahedron]"}, "lowest_mixture_of_other_formulas": [{"formula": "Mo3Si", "space_group": "Pm-3n", "share_of_atoms": 0.5, "formation_energy_eV_per_atom": -0.329, "structure_is_from": "the Materials Project"}, {"formula": "VMo2Si", "space_group": "Ama2", "share_of_atoms": 0.5, "formation_energy_eV_per_atom": -0.461, "structure_is_from": "OQMD"}], "energy_above_that_mixture_meV_per_atom": -4}, "structure": {"cell": {"a": 4.877, "c": 4.798}, "sites": [["V", "1a", 0, 0, 0], ["Mo", "1d", 0, 0, 0.5], ["Mo", "4k", 0.2493, 0.5, 0.2496], ["Si", "2g", 0, 0.5, 0.7537]], "relaxed_in": "r²SCAN", "before_relaxation": {"source": "a calculated one from the Open Quantum Materials Database", "space_group": "P-4m2", "cell": {"a": 4.91, "c": 4.818}, "sites": [["V", "1a", 0, 0, 0], ["Mo", "1d", 0, 0, 0.5], ["Mo", "4k", 0.2493, 0.5, 0.249], ["Si", "2g", 0, 0.5, 0.753]]}}, "notes_on_the_results": {"notes": ["The relaxed crystal is itself among the listed phases, one from OQMD.", "No lower state came from starting with parallel or opposed spins."]}, "run_times": {"relaxation_and_ground_state": ["The learned potential PET-OMat, first guess at the structure, which DFT may not use (8 atoms): 8 s on 4 vCPUs (Intel Xeon).", "r²SCAN single point, 10 runs: from 7 s (8 atoms, 250 k-points, light settings) to 32 s (16 atoms, 144 k-points, spin-polarised, light settings) on 4 vCPUs (AMD EPYC), summing to 2.8 min.", "r²SCAN single point (16 atoms, 144 k-points, spin-polarised, light settings): 14 s on 16 vCPUs (AMD EPYC).", "r²SCAN relaxation (8 atoms, 320 k-points, 5 steps): 19 s on 4 vCPUs (AMD EPYC).", "r²SCAN single point with band energies (8 atoms, 392 k-points, bands at 193 k-points): 20 s on 4 vCPUs (AMD EPYC).", "Together these used 18 vCPU-minutes."]}}